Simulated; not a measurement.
{"formula": "YTiSi", "space_group": "Pnma", "property": "relaxed structure and formation energy", "method": {"name": "r²SCAN", "program": "dft", "known_error": "On alloys and other crystals with few anions or none in our tests, it missed measured formation enthalpies by 0.05 eV per atom and volumes by 1.5% on average. Its competing phases and elements may have used any of our builds. Put on one zero, their energies agreed within 0.13 meV per atom in nine of ten, but about one magnetic run in fifty ended in another state."}, "notes": ["A learned potential took the relaxation's first steps, and DFT finished it. No distortion of lower symmetry was looked for, except any that an order of spins or orbitals brings, so the crystal may be unstable against one.", "The hull is built from a list of measured and predicted phases of these elements, in the same method. Most of those were relaxed by a learned potential and then loosely by DFT, which in a few left the potential's cell as it was.", "In our tests the cohesive energies of 22 transition metals missed by 0.4 eV per atom on average, and a compound carries its elements' errors in proportion.", "The states at the Fermi level are averaged over about 0.1 eV.", "The formation energy is relative to hcp Y (ferromagnetic in r²SCAN, unlike the real metal; the moments lower that metal by about 40 meV per Y atom), ω-Ti (lower in r²SCAN than its usual form) and diamond Si.", "r²SCAN can give a metal moments that are too large, or that the real one lacks, and can choose the wrong order."], "values": {"formation_energy_eV_per_atom": -0.691, "energy_above_hull_meV_per_atom": 50, "cohesive_energy_eV_per_atom": 5.18, "band_gap_eV": 0.0, "states_at_fermi_level_per_eV_per_atom": 0.59, "unenhanced_sommerfeld_coefficient_mJ_per_K2_per_mol_of_atoms": 1.38, "density_g_per_cm3": 4.42, "volume_Å3_per_atom": 20.65, "magnetic_order": "ferromagnetic", "kind_of_order_is_decided_in_this_method": true, "net_moment_μB_per_formula_unit": 1.88, "dimensions_of_bonding": 3, "is_polar": false, "nearest_neighbours_Å": {"Ti–Si": 2.69, "Y–Si": 2.96}, "neighbours": {"Y": "5 Si (2 at 2.96, 2 at 2.98 and 1 at 3.10 Å), 6 Ti at 3.29 to 3.55 Å and 2 Y at 3.57 Å", "Ti": "4 Si (2 at 2.69, 1 at 2.70 and 1 at 2.88 Å), 2 Ti at 2.82 Å and 6 Y at 3.29 to 3.55 Å", "Si": "4 Ti (2 at 2.69, 1 at 2.70 and 1 at 2.88 Å) and 5 Y (2 at 2.96, 2 at 2.98 and 1 at 3.10 Å)"}, "shortest_distances_of_other_pairs_Å": {"Si–Si": 3.98}, "lowest_mixture_of_other_formulas": [{"formula": "Ti5Si3", "space_group": "P6_3/mcm", "share_of_atoms": 0.533, "formation_energy_eV_per_atom": -0.802, "structure_is_from": "the Materials Project"}, {"formula": "Y5Si3", "space_group": "P6_3/mcm", "share_of_atoms": 0.356, "formation_energy_eV_per_atom": -0.784, "structure_is_from": "the Materials Project"}, {"formula": "Y", "share_of_atoms": 0.111}], "energy_above_that_mixture_meV_per_atom": 16}, "structure": {"cell": {"a": 7.217, "b": 3.976, "c": 8.635}, "sites": [["Y", "4c", 0.0404, 0.25, 0.1686], ["Ti", "4c", 0.1249, 0.25, 0.551], ["Si", "4c", 0.2652, 0.25, 0.8629]], "relaxed_in": "r²SCAN", "before_relaxation": {"source": "a calculated one from the Open Quantum Materials Database", "space_group": "Pnma", "cell": {"a": 7.224, "b": 3.981, "c": 8.531}, "sites": [["Y", "4c", 0.0401, 0.25, 0.1718], ["Ti", "4c", 0.1228, 0.25, 0.5515], ["Si", "4c", 0.2623, 0.25, 0.8662]]}}, "notes_on_the_results": {"notes": ["The crystal lies 50 meV per atom above another structure of this formula, one from the Materials Project in space group P4/nmm. That structure has a formation energy of −0.741 eV per atom and 20.7 Å³ per atom, and is listed with 6 atoms in its primitive cell. On its own mesh of k-points, that structure's gap is zero in r²SCAN. The Materials Project or the COD lists a sample in that space group."]}, "run_times": {"relaxation_and_ground_state": ["The learned potential PET-MAD, first guess at the structure, which DFT may not use (12 atoms): 10 s on 4 vCPUs (AMD EPYC).", "r²SCAN single point, 2 runs (12 atoms): 19 s (168 k-points, light settings) and 30 s (40 k-points, spin-polarised) on 4 vCPUs (Intel Xeon).", "r²SCAN single point, 17 runs (spin-polarised): from 6 s (12 atoms, 168 k-points, light settings) to 2.0 min (24 atoms, 90 k-points, light settings) on 16 vCPUs, summing to 11 min.", "r²SCAN relaxation, 2 runs (spin-polarised, 5 steps): 35 s (12 atoms, 168 k-points) and 62 s (24 atoms, 90 k-points) on 16 vCPUs (Intel Xeon).", "r²SCAN relaxation (12 atoms, 168 k-points, spin-polarised, 6 steps): 4.0 min on 16 vCPUs (Intel Xeon).", "r²SCAN single point with band energies (12 atoms, 360 k-points, bands at 186 k-points, spin-polarised): 45 s on 16 vCPUs (Intel Xeon).", "Together these used 4.6 vCPU-hours."]}}